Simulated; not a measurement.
{"formula": "Hg9(AsO4)4", "space_group": "R3c", "property": "relaxed structure and formation energy", "method": {"name": "r²SCAN", "program": "dft", "known_error": "On oxides and halides in our tests, it missed measured formation enthalpies by 0.07 eV per atom and volumes by 1% on average. Its competing phases and elements may have used any of our builds. Put on one zero, their energies agreed within 0.13 meV per atom in nine of ten, but about one magnetic run in fifty ended in another state."}, "notes": ["The values with spin–orbit coupling rest on a further run, with no atom moved. All the others leave it out.", "The hull is built from a list of measured and predicted phases of these elements, in the same method. Most of those were relaxed by a learned potential and then loosely by DFT, which in a few left the potential's cell as it was.", "A label such as Hg1 counts that element's sites, in the structure's order.", "Our list of phases has no other structure of this formula, so none was compared.", "The gap in r²SCAN is typically 20 to 30% too narrow, by our tests."], "structure": {"cell": {"a": 16.736, "c": 10.958}, "sites": [["Hg", "18b", 0.0314, 0.2089, 0], ["Hg", "18b", 0.0636, 0.4952, 0.4406], ["Hg", "18b", 0.1653, 0.0582, 0.7981], ["As", "6a", 0, 0, 0.0836], ["As", "18b", 0.0933, 0.4073, 0.1672], ["O", "6a", 0, 0, 0.4319], ["O", "18b", 0.0078, 0.0978, 0.1457], ["O", "18b", 0.0117, 0.2972, 0.1349], ["O", "18b", 0.0452, 0.4649, 0.235], ["O", "18b", 0.1409, 0.4669, 0.0377], ["O", "18b", 0.1722, 0.4033, 0.2626]], "relaxed_in": "r²SCAN", "before_relaxation": {"source": "a calculated one from the Materials Project", "space_group": "R3c", "cell": {"a": 17.15, "c": 11.134}, "sites": [["Hg", "18b", 0.0335, 0.2094, 0], ["Hg", "18b", 0.0629, 0.4929, 0.4381], ["Hg", "18b", 0.1639, 0.0573, 0.7968], ["As", "6a", 0, 0, 0.0795], ["As", "18b", 0.0947, 0.4074, 0.1645], ["O", "6a", 0, 0, 0.4272], ["O", "18b", 0.0058, 0.0964, 0.1422], ["O", "18b", 0.0116, 0.2988, 0.1301], ["O", "18b", 0.0476, 0.4656, 0.2326], ["O", "18b", 0.1429, 0.4683, 0.0357], ["O", "18b", 0.1718, 0.4016, 0.2612]]}}, "values": {"formation_energy_eV_per_atom": -0.876, "energy_above_hull_meV_per_atom": 1, "cohesive_energy_eV_per_atom": 2.98, "band_gap_eV": 2.3, "gap_is_direct": false, "least_direct_gap_eV": 2.32, "density_g_per_cm3": 8.85, "volume_Å3_per_atom": 15.28, "magnetic_order": "none", "formation_energy_with_spin_orbit_eV_per_atom": -0.874, "band_gap_with_spin_orbit_eV": 2.29, "least_direct_gap_with_spin_orbit_eV": 2.3, "dimensions_of_bonding": 3, "is_polar": true, "nearest_neighbours_Å": {"As–O": 1.66, "Hg–O": 2.17}, "neighbours": {"Hg1": "3 O (1 at 2.23, 1 at 2.33 and 1 at 2.58 Å) and 2 Hg at 2.70 and 2.74 Å [HgO₃, with angles of 85, 88 and 93°; 1 more O at 2.99 Å]", "Hg2": "4 O at 2.23 to 2.81 Å and 2 Hg at 2.68 and 2.70 Å [HgO₄, all to one side, with angles of 81 to 148°; 1 more O at 3.14 Å]", "Hg3": "4 O at 2.17 to 2.84 Å and 2 Hg at 2.68 and 2.74 Å [HgO₄, all to one side, with angles of 71 to 153°; 1 more O at 3.06 Å]", "As1 and As2": "4 O at 1.66 to 1.72 Å [AsO₄ tetrahedron, angles 104 to 113°]", "O1": "1 As at 1.66 Å and 3 Hg at 2.84 Å", "O2": "1 As at 1.72 Å and 2 Hg at 2.33 and 2.38 Å", "O3, O4, O5 and O6": "1 As at 1.69 to 1.71 Å and 2 Hg (1 at 2.17 to 2.30 and 1 at 2.57 to 2.81 Å)"}, "lowest_mixture_of_other_formulas": [{"formula": "Hg3AsO4", "space_group": "P2_1/c", "share_of_atoms": 0.552, "formation_energy_eV_per_atom": -0.821, "structure_is_from": "the Materials Project"}, {"formula": "Hg3(AsO4)2", "space_group": "P2_1/c", "share_of_atoms": 0.448, "formation_energy_eV_per_atom": -0.946, "structure_is_from": "the Materials Project"}], "energy_above_that_mixture_meV_per_atom": 1}, "notes_on_the_results": {"notes": ["DFT reaches this structure both by itself and after a learned potential has taken the relaxation's first steps. No distortion of lower symmetry was looked for, except any that an order of spins or orbitals brings, so the crystal may be unstable against one.", "Through its 3 O, Hg1 shares corners with 3 Hg (Hg–O–Hg 96 to 120°) and 3 As. Through its 4 O, Hg2 shares corners with 4 Hg (Hg–O–Hg 96 to 115°) and 4 As. Through its 4 O, Hg3 shares corners with 5 Hg (Hg–O–Hg 96 to 120°) and 4 As. Through its 4 O, As1 shares corners with 9 Hg. Through its 4 O, As2 shares corners with 8 Hg.", "The formation energy is relative to solid Hg, black As (not its usual form) and O₂ molecules.", "The relaxed crystal is itself among the listed phases, one from the Materials Project, and the Materials Project or the COD lists a sample in its space group.", "No moments survive from a start with parallel spins.", "The band gap is indirect, from a point near k = (0.17, 0, 0.67) to a point near k = (1, 0, 0.11). At their nearest, the two edges' k-points lie 0.15 Å⁻¹ apart. The least direct gap lies at a point near k = (0.92, 0, 0.17). Here k is in the reciprocal axes of the conventional cell."]}, "run_times": {"relaxation_and_ground_state": ["The learned potential PET-MAD, first guess at the structure, which DFT may not use (58 atoms): 21 s on 4 vCPUs (AMD EPYC).", "r²SCAN single point, 3 runs (58 atoms): from 32 s (54 k-points) to 2.0 min (3×3×3 k-mesh, spin-polarised) on 16 vCPUs (Intel Xeon), summing to 3.5 min.", "r²SCAN single point (58 atoms, 2×2×2 k-mesh): 35 s on 4 vCPUs (Intel Xeon).", "r²SCAN relaxation, 2 runs (58 atoms, 7 steps): 30 s (2×2×2 k-mesh) and 82 s (3×3×3 k-mesh) on 16 vCPUs (Intel Xeon).", "r²SCAN single point with band energies, 3 runs (58 atoms, 3×3×3 k-mesh): from 26 s (bands at 16 k-points) to 54 s (bands at 15 k-points) on 16 vCPUs, summing to 2.0 min.", "r²SCAN+SOC single point with band energies (58 atoms, 2×2×2 k-mesh, bands at 10 k-points): 2.7 min on 16 vCPUs (Intel Xeon).", "Together these used 2.7 vCPU-hours."]}}